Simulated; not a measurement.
{"formula": "FeRuIrSi", "space_group": "F-43m", "property": "plasma frequency and Fermi velocity", "method": {"name": "r²SCAN", "program": "The DFT code and BoltzTraP2 26.3.1", "known_error": "In our tests on 28 metals, its plasma frequencies missed the measured ones by 13% in the median and were mostly too high, most of all in the magnets Fe and FeSn, at 1.7 and 2.6 times the measured."}, "notes": ["BoltzTraP2 interpolated the bands from 145 irreducible k-points. The sums over the Fermi surface are at 300 K, without spin–orbit coupling. The plasma frequency is Drude's, unscreened. All electrons are taken to have one mean free path λ, which isn't calculated. Correlations that make electrons heavier are left out.", "These are the figures of the magnetic order that is given, and can change much with that order.", "The remaining notes are on the crystal's structure and ground state.", "r²SCAN puts the magnetic metals Cr, Fe and Co too low in energy beside many of their compounds, so one that has been made can seem unstable, most of all where that element is among its competing phases.", "The magnetic orders were compared without spin–orbit coupling, which is strong on Ru, and can change which is lowest.", "r²SCAN can give a metal moments that are too large, or that the real one lacks, and can choose the wrong order."], "structure": {"cell": {"a": 5.911}, "sites": [["Fe", "4a", 0, 0, 0], ["Ru", "4c", 0.25, 0.25, 0.25], ["Ir", "4d", 0.75, 0.75, 0.75], ["Si", "4b", 0.5, 0.5, 0.5]], "relaxed_in": "r²SCAN", "starting_structure": "a calculated one from the Alexandria database"}, "values": {"plasma_frequency_eV": 4.15, "rms_fermi_velocity_1e5_m_per_s": 3.87, "resistivity_times_mean_free_path_1e-16_ohm_m2": 16.7, "spin_polarisation_of_current_percent": 66}, "ground_state": {"method": "r²SCAN", "program": "dft", "energy_above_hull_meV_per_atom": 28, "magnetic_order": "ferromagnetic"}, "notes_on_the_results": {"notes": ["The mean plasma frequency is 3.78 eV for the majority spin and 1.71 eV for the minority spin, which add in squares. In these sums the two spins have 0.08 and 0.49 states per eV and atom, with root-mean-square velocities of 9.40 and 1.72 × 10⁵ m/s. With one relaxation time, the current's spin polarisation is 66%, in favour of the majority spin."]}, "run_times": {"this_property": ["r²SCAN single point with band energies, 3 runs (4 atoms, 16×16×16 k-mesh, spin-polarised): from 15 s (bands at 145 k-points) to 20 s (bands at 320 k-points) on 4 vCPUs (AMD EPYC), summing to 52 s.", "BoltzTraP2, band interpolation and Boltzmann transport, 2 runs (4 atoms, 8 bands): 16 s (145 irreducible k-points) and 19 s (56 irreducible k-points) on 4 vCPUs (AMD EPYC).", "Together these used 5.8 vCPU-minutes."]}}